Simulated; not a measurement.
{"formula": "BaCdS2", "space_group": "Pnma", "property": "electronic permittivity and Born charges", "method": {"name": "HSE06 perturbation theory, with the ions held, on the structure from r²SCAN+rVV10", "program": "dft", "known_error": "In our tests of HSE06 on 19 crystals without moments, the electronic permittivity was typically 2% from the measured one, and at worst 35% too low."}, "notes": ["The indices and the reflectance, at normal incidence, hold well below the gap and above the vibrations, and the polarisability is by Clausius and Mossotti's relation. A single permittivity is a mean over directions, and the single index and the reflectance follow from the mean electronic permittivity. The principal indices are listed lowest first, and the birefringence is their spread.", "Tensors have x along a and y in the plane of a and b, and a Born tensor is that of the atom at its site's listed position, with a row for each direction of the field. An element's sites are numbered in the structure's order.", "The structure's stability wasn't tested in HSE06.", "The remaining notes are on the crystal's structure and ground state.", "The gap in r²SCAN+rVV10 is typically 20 to 30% too narrow, by our tests."], "caution": "Some of these results are doubtful; see the notes after them.", "values": {"electronic_permittivity": 5.32, "refractive_index": 2.31, "principal_refractive_indices": [2.301, 2.309, 2.31], "birefringence": 0.009, "reflectance_below_the_gap": 0.156, "electronic_polarisability_Å3_per_formula_unit": 14.8, "electronic_permittivity_tensor": [[5.33, 0, 0], [0, 5.29, 0], [0, 0, 5.33]], "born_charges_e": [{"site": "Ba", "mean": 2.68, "tensor": [[2.68, 0, -0.06], [0, 2.82, 0], [-0.25, 0, 2.52]]}, {"site": "Cd", "mean": 2.35, "tensor": [[2.32, 0, 0.17], [0, 2.26, 0], [0.25, 0, 2.48]]}, {"site": "S1", "mean": -2.48, "tensor": [[-2.78, 0, -0.33], [0, -2.15, 0], [-0.08, 0, -2.52]]}, {"site": "S2", "mean": -2.54, "tensor": [[-2.22, 0, 0], [0, -2.94, 0], [0.07, 0, -2.47]]}]}, "structure": {"cell": {"a": 7.244, "b": 4.19, "c": 13.868}, "sites": [["Ba", "4c", 0.1297, 0.25, 0.1419], ["Cd", "4c", 0.3864, 0.25, 0.8915], ["S", "4c", 0.1113, 0.25, 0.7453], ["S", "4c", 0.2327, 0.25, 0.4762]], "relaxed_in": "r²SCAN+rVV10", "starting_structure": "a measured one from the Crystallography Open Database"}, "ground_state": {"method": "r²SCAN+rVV10", "program": "dft", "energy_above_hull_meV_per_atom": 12, "magnetic_order": "none"}, "notes_on_the_results": {"notes": ["Those differ slightly, which adds to the error of any difference between the runs, and can by itself fail a check.", "The field's k-mesh was a little too coarse. So HSE06's response is corrected by two thirds of the change that r²SCAN shows from that mesh to a converged one, since HSE06's electronic permittivity changed by about that share in our tests. Uncorrected, the mean electronic permittivity is 5.20.", "The remaining notes are on the crystal's structure and ground state.", "Learned potentials relaxed some other structures of this formula and put them higher, and DFT didn't calculate them, so one may still be lower."]}, "run_times": {"this_property": ["HSE06 single point (16 atoms, 12 k-points): 16 s on 16 vCPUs (AMD EPYC).", "HSE06 DFPT permittivity and Born charges with their ground state (16 atoms, 12 k-points): 11 min on 32 vCPUs (AMD EPYC).", "r²SCAN DFPT permittivity and Born charges with their ground state (16 atoms, 12 k-points): 57 s on 16 vCPUs (AMD EPYC).", "r²SCAN DFPT permittivity and Born charges with their ground state (16 atoms, 32 k-points, further k-points of its own for the field's response): 47 s on 16 vCPUs (AMD EPYC).", "Together these used 6.6 vCPU-hours."]}}